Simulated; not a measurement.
{"formula": "RbAcSeS", "space_group": "R3m", "property": "effective masses", "method": {"name": "r²SCAN+rVV10 without spin–orbit coupling or phonons, as the bare bands' conductivity masses, averaged over each edge's carriers at 300 K", "program": "The DFT code and BoltzTraP2 26.3.1", "known_error": "In our tests against HSE06 with spin–orbit coupling, r²SCAN's mean masses were 8% off for the electrons of 12 semiconductors and 13% off for the holes of nine, which were mostly too light."}, "notes": ["A carrier's mass is the harmonic mean over directions.", "The distance to the next band is the least at one k-point, among the states within 0.1 eV of the edge.", "Spin–orbit coupling on its heavy atoms can change the masses markedly.", "Spin–orbit coupling splits a degenerate valence top, and can make the holes' density-of-states mass lighter.", "Coordinates of k are in the reciprocal axes of the conventional cell.", "The remaining notes are on the crystal's structure and ground state.", "The gap in r²SCAN+rVV10 is typically 20 to 30% too narrow, by our tests.", "With spin–orbit coupling a gap in r²SCAN+rVV10 is usually too narrow, so it needn't be nearer the real one than the gap without."], "values": {"electron_mass_mₑ": 0.69, "electron_masses_by_direction_mₑ": {"in the ab plane": 0.57, "along c": 1.2}, "electron_density_of_states_mass_mₑ": 1.7, "effective_density_of_conduction_states_at_300_K_per_cm3": 5.3e+19, "conduction_bottom_at": "zone-boundary point k = (0, 0.5, 1)", "distance_to_the_next_conduction_band_eV": 1.9, "hole_mass_mₑ": 2.3, "hole_masses_by_direction_mₑ": {"in the ab plane": 1.7, "along c": 8.1}, "hole_density_of_states_mass_mₑ": 6.1, "effective_density_of_valence_states_at_300_K_per_cm3": 3.8e+20, "valence_top_at": "zone-boundary point k = (0, 0, 1.5)", "distance_to_the_next_valence_band_eV": 0.0}, "structure": {"cell": {"a": 4.463, "c": 23.977}, "sites": [["Rb", "3a", 0, 0, 0], ["Ac", "3a", 0, 0, 0.165], ["Se", "3a", 0, 0, 0.5716], ["S", "3a", 0, 0, 0.7668]], "relaxed_in": "r²SCAN+rVV10", "starting_structure": "a calculated one from the Alexandria database"}, "ground_state": {"method": "r²SCAN+rVV10", "program": "dft", "energy_above_hull_meV_per_atom": 40, "magnetic_order": "none"}, "notes_on_the_results": {"notes": ["Two bands meet at the valence top, to within 5 meV."]}, "run_times": {"this_property": ["r²SCAN+rVV10 single point with band energies, 4 runs (4 atoms, 64 k-points): from 17 s (bands at 50 k-points) to 68 s (bands at 282 k-points) on 4 vCPUs (Intel Xeon), summing to 2.8 min.", "r²SCAN+rVV10 single point with band energies, 2 runs (4 atoms, 64 k-points, bands at 320 k-points): 18 to 22 s each on 16 vCPUs (Intel Xeon).", "BoltzTraP2, band interpolation and Boltzmann transport (4 atoms, 4 bands, 559 irreducible k-points): 24 s on 4 vCPUs (AMD EPYC).", "Together these used 24 vCPU-minutes."]}}